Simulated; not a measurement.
{"formula": "KHgF3", "space_group": "Pm-3m", "property": "Bader charges", "method": {"name": "r²SCAN, with Bader's analysis of the density", "program": "our DFT code", "known_error": "In our tests on over 100 crystals, our DFT code's and VASP's mean charges of an element differed by 0.01 e in the median, and by about 0.3 e at most, in perchlorates, where our DFT code's match a calculation with all the electrons."}, "notes": ["A Bader charge is not an oxidation state: in a salt it's usually smaller, and in an alloy it also counts how the atoms share the space.", "Our own script averages the atoms' charges, and gives any maximum of the density on a bond between two like atoms of a non-metal or metalloid to those atoms.", "The values leave out spin–orbit coupling.", "The remaining notes are on the crystal's structure and ground state.", "A real form can lie above another if it is made at high pressure or temperature. DFT can also misrank two forms, as r²SCAN puts rutile above anatase, and hcp Co above bcc.", "With spin–orbit coupling a gap in r²SCAN is usually too narrow, so it needn't be nearer the real one than the gap without."], "structure": {"cell": {"a": 4.518}, "sites": [["K", "1a", 0, 0, 0], ["Hg", "1b", 0.5, 0.5, 0.5], ["F", "3c", 0, 0.5, 0.5]], "relaxed_in": "r²SCAN", "starting_structure": "a calculated one from the Materials Project"}, "values": {"mean_charges_e": {"K": 0.93, "Hg": 1.32, "F": -0.75}, "mean_basin_volumes_Å3": {"K": 22.9, "Hg": 17.5, "F": 17.2}}, "ground_state": {"method": "r²SCAN", "program": "our DFT code", "energy_above_hull_meV_per_atom": 57, "magnetic_order": "none"}, "notes_on_the_results": {"notes": ["The remaining notes are on the crystal's structure and ground state.", "The crystal lies 57 meV per atom above another structure of this formula, one from Alexandria in space group Pmma.", "At its size, the gap in r²SCAN is typically 20 to 40% too narrow, by our tests, and can be under half the real one."]}, "run_times": {"this_property": ["Our DFT code, r²SCAN single point with Bader charges (5 atoms, 500 k-points): 4 s on 4 vCPUs (AMD EPYC)."]}}